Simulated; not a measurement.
{"step": "C6H6* → cyclo[CCHCHCHCHCH]* + H*", "abbreviations": {"C6H6": "benzene, C6H6"}, "face": "Ir(111)", "about": "Part of a network of reactions for the thermal atomic layer deposition of Ir on itself. The slab was cut from the crystal at rev-vdW-DF2's lattice (a = 3.859 Å), and is 11.1 Å thick, with its lowest 67% of atoms held. In rev-vdW-DF2's tests of this slab with Cl, CO and an adatom, a finer k-mesh than the energies' moved an energy of adsorption by up to 0.02 eV (1.0%), a wider cell (where the site was the same) by 0.05 eV (2.3%), and more held layers by 0.06 eV (2.9%), where the percentages are of those energies' mean size.", "method": "Plane-wave PAW DFT in our DFT code. rev-vdW-DF2 made the structures and vibrations, from starts that learned potentials proposed, and r²SCAN+rVV10, optB88-vdW and RPBE are single points on those structures. optB88-vdW is close kin to rev-vdW-DF2, so their agreement shows little, and RPBE has no dispersion, so it binds large fragments too weakly. A star marks what is adsorbed. Each fragment is alone in its cell on a clean face, where a film that grows is crowded and rough. Energies are electronic, with no zero-point energy unless they say so. The slab is Ir96, with its lowest 64 atoms held, in a cell of 1.03 nm² by 27.5 Å, with a dipole correction. Its k-mesh is 2×2 shifted for structures and 3×3 shifted for energies, which are extrapolated from a Gaussian smearing of 0.2 eV. Each energy had a search for lower electronic states. rev-vdW-DF2's also tested for a magnet, and the other methods have spin only where it found one. Wavenumbers are with the slab held still, so by the reduced mass the stretch of a bond to one of its atoms is too low, by up to about half where that atom is much the lighter. Reactants and products are each at their lowest found, and apart, from runs that aren't among those timed here. Free molecules and solids were relaxed in rev-vdW-DF2 too, in cells and meshes of their own, and each method has one cutoff for them and the slab. Atoms count as bonded within 1.22 times the sum of their covalent radii plus 0.1 Å, and hollows of different stacking aren't told apart.", "search": "The learned potential PET-MAD began 18 scans and 40 guesses with the bonds half made, and refined the lowest, which it also tried at 24 other places. Another learned potential climbed from 32 copies of the lowest tops. DFT tried 4 of the lowest paths, and a lower one may exist. Moves between sites and conformers are taken to be faster than the step. One calculator jumped between all these structures, which is the likely cause of any warning on its trajectory's energy.", "known_errors": ["Against 15 barriers of small molecules on Ru, Rh, Ir and NiAl, derived from measurements (three are those of functionals that match molecular beams, one of them RPBE), the mean absolute error was 0.41 eV (46% of the mean size) in rev-vdW-DF2, 0.50 (55%) in r²SCAN+rVV10, 0.35 (39%) in optB88-vdW and 0.16 (18%) in RPBE. On average rev-vdW-DF2 put the 7 from the gas 0.56 eV (77%) too low, the 5 splittings on the surface 0.29 eV (31%) too low and the 3 recombinations 0.28 eV (22%) too high. In rev-vdW-DF2, 29 differences between them of over 0.2 eV (0.87 on average) were 58% off, and 86% had the right sign. So rev-vdW-DF2 missed our pass mark (0.2 eV and 25%, with differences under 50% off and 85% right in sign). RPBE met it. Trends between faces are barely tested. No measured case had a halogen, a precursor or a large ligand, or was on Mo or a silicide.", "A random 162 steps were searched again on PET-MAD alone, about three times as hard and from another seed. In rev-vdW-DF2 its top was over 0.1 eV lower (about 14% of a typical barrier) in 24, and that much higher in 11. Only 10 of the lower ones were converged saddles that lead to the products, and those were at most 0.5 eV lower.", "As a test of the program alone, VASP made r²SCAN+rVV10 single points on the same structures for 1099 steps of smaller fragments without spin. Its barriers differed from our DFT code's by a mean 0.004 eV (0.6% of their mean size), and by at most 0.03."], "outcome": "The top is a saddle that was converged on DFT's forces, with a negative curvature along its mode. DFT relaxations from its two sides gave the structures before and after it. Those could stop at 0.05 eV/Å, so either may be a shelf and no true minimum.", "top_above_the_reactants_eV": {"rev-vdW-DF2": 1.2, "r²SCAN+rVV10": 1.16, "optB88-vdW": 1.29, "RPBE": 1.26, "range": "0.13 eV, 11% of their mean size (0.13 eV without RPBE)"}, "top_above_the_free_molecule_eV": {"rev-vdW-DF2": -1.09, "r²SCAN+rVV10": -1.57, "optB88-vdW": -0.75, "RPBE": 0.76, "range": "2.33 eV, 224% of their mean size (0.82 eV without RPBE)", "signs": "differ, but only by RPBE's"}, "reaction_energy_eV": {"rev-vdW-DF2": 0.56, "r²SCAN+rVV10": 0.47, "optB88-vdW": 0.62, "RPBE": 0.6, "range": "0.15 eV, 27% of their mean size (0.15 eV without RPBE)", "signs": "agree"}, "rates": {"about": "By transition-state theory, at kT/h over the highest in free energy of the top and the two sides, with no tunnelling, diffusion or count of equivalent paths. Where two fragments meet, a constant is per site, and is to be multiplied by both coverages. The adsorbate's atoms vibrate harmonically on a rigid slab, with imaginary modes and those under 50 cm⁻¹ raised to that, which understates the entropy of what is loosely bound.", "°C": [200, 300, 400], "forward": {"rev-vdW-DF2_zero_point_change_to_the_top_eV": -0.17, "rev-vdW-DF2_prefactor_over_the_top_at_300_°C_per_s": "1.7e+13", "log10_rate_constant_per_s": {"rev-vdW-DF2": [2.2, 4.2, 5.7], "r²SCAN+rVV10": [2.6, 4.6, 5.9], "optB88-vdW": [1.2, 3.4, 5.0], "RPBE": [1.6, 3.7, 5.2], "range": [1.4, 1.2, 0.9], "range_without_RPBE": [1.4, 1.2, 0.9]}}, "backward": {"rev-vdW-DF2_zero_point_change_to_the_top_eV": -0.03, "rev-vdW-DF2_prefactor_over_the_top_at_300_°C_per_s": "7.9e+12", "log10_rate_constant_per_s": {"rev-vdW-DF2": [6.4, 7.6, 8.4], "r²SCAN+rVV10": [5.9, 7.1, 8.0], "optB88-vdW": [6.1, 7.3, 8.2], "RPBE": [6.2, 7.4, 8.2], "range": [0.5, 0.5, 0.4], "range_without_RPBE": [0.5, 0.5, 0.4]}}, "from_the_gas": {"about": "Of an ideal gas that is trapped at every collision, and then either leaves or takes this step, on 15 sites a nm².", "collisions_per_site_and_s_at_10_Pa": [9100.0, 8300.0, 7700.0], "log10_chance_per_collision": {"rev-vdW-DF2": [0.0, 0.0, 0.0], "r²SCAN+rVV10": [0.0, 0.0, 0.0], "optB88-vdW": [0.0, 0.0, 0.0], "RPBE": [-11.5, -10.2, -9.3], "range": [11.5, 10.2, 9.3], "range_without_RPBE": [0.0, 0.0, 0.0]}}}, "in_rev-vdW-DF2": {"apart": {"C6H6*": "C to 1 Ir (×6)", "cyclo[CCHCHCHCHCH]*": "C to 1 Ir (×6)", "H*": "H to 1 Ir"}, "along_the_path": {"before": {"eV_against_the_top_on_the_structures_mesh": -1.14, "parting_C11–H12_Å": 1.1, "bonded": "C to 1 Ir (×6)"}, "top": {"eV_against_the_top_on_the_structures_mesh": 0.0, "parting_C11–H12_Å": 1.58, "bonded": "C to 1 Ir (×6); H to 1 Ir"}, "after": {"eV_against_the_top_on_the_structures_mesh": -0.36, "parting_C11–H12_Å": 2.86, "bonded": "C to 1 Ir (×5); C to 3 Ir; H to 3 Ir"}}, "at_the_top": {"bonds_to_the_slab_Å": {"C1–Ir(s)": [2.13], "C3–Ir(s)": [2.29], "C5–Ir(s)": [2.17], "C7–Ir(s)": [2.29], "C9–Ir(s)": [2.13], "C11–Ir(s)": [2.05], "H12–Ir(s)": [1.66]}, "own_bonds_Å": {"C1–C3": 1.43, "C3–C5": 1.48, "C5–C7": 1.48, "C7–C9": 1.43, "C1–C11": 1.46, "C9–C11": 1.46}, "bader_charge_e": -0.13, "bader_charges_e": {"C1": -0.08, "C3": -0.07, "C5": -0.06, "C7": -0.07, "C9": -0.08, "C11": -0.15}, "work_function_eV": {"clean": 5.75, "with_it": 4.44}, "d_band_centre_of_the_bonded_atoms_when_clean_eV": -2.13, "largest_move_of_a_slab_atom_Å": 0.24, "wavenumbers_cm-1": "874i 120 181 184 315 344 421 465 516 527 544 570 635 805 814 823 857 881 893 943 952 961 1087 1106 1195 1294 1329 1333 1348 1392 1891 3013 3055 3055 3063 3064", "structure_Å": "C1 0.00 0.00 2.18; H2 -0.93 -0.43 2.55; C3 1.24 -0.71 2.22; H4 1.24 -1.75 2.58; C5 2.55 -0.03 2.15; H6 3.34 -0.48 2.76; C7 2.49 1.45 2.22; H8 3.38 1.97 2.58; C9 1.25 2.17 2.18; H10 1.16 3.19 2.55; C11 0.07 1.40 1.81; H12 -1.30 2.20 1.86; Ir(s) 0.36 -0.44 0.13; Ir(s) 3.14 -0.37 0.10; Ir(s) 1.81 2.07 0.13; Ir(s) -1.06 2.05 0.22"}}, "notes": ["No barrier was sought between the gas and its adsorbed state."], "run_times": ["a search for a fragment's poses with the learned potential PET-MAD (108 atoms): 544 s on 16 vCPUs (AMD EPYC).", "a search for a step's saddles with the learned potential PET-MAD (108 atoms): 962 s on 16 vCPUs (AMD EPYC).", "rev-vdW-DF2 search for a saddle and its ends in our DFT code, with the learned potential PET-MAD choosing the steps, 2 runs (108 atoms): 498 to 977 s each on 16 vCPUs (AMD EPYC).", "rev-vdW-DF2 relaxation of a slab in our DFT code (96 atoms): 58 s on 16 vCPUs (AMD EPYC).", "rev-vdW-DF2 single point on a slab in our DFT code, with a search for lower electronic states, 3 runs (96 to 108 atoms): 30 to 457 s each on 16 vCPUs (AMD EPYC).", "r²SCAN+rVV10 single point on a slab in our DFT code, with a search for lower electronic states, 2 runs (96 to 108 atoms): 206 to 413 s each on 16 vCPUs (AMD EPYC, Intel Xeon).", "optB88-vdW single point on a slab in our DFT code, with a search for lower electronic states, 2 runs (96 to 108 atoms): 52 to 83 s each on 16 vCPUs (AMD EPYC).", "RPBE single point on a slab in our DFT code, with a search for lower electronic states, 2 runs (96 to 108 atoms): 39 to 67 s each on 16 vCPUs (AMD EPYC).", "searches for saddles and their ends with a learned potential, and not DFT (108 atoms): 17 s on one shared H100.", "rev-vdW-DF2 force constants of an adsorbate by finite differences in our DFT code, 2 runs (108 atoms): 750 to 760 s each on 16 vCPUs (AMD EPYC)."]}